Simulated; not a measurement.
{"formula": "Mg6AuGa5", "space_group": "Cmmm", "property": "Bader charges", "method": {"name": "r²SCAN, with Bader's analysis of the density", "program": "our DFT code", "known_error": "In our tests on over 100 crystals, our DFT code's and VASP's mean charges of an element differed by 0.01 e in the median, and by about 0.3 e at most, in perchlorates, where our DFT code's match a calculation with all the electrons."}, "notes": ["Sites are numbered by element in the order of the structure's list, and are given only where an element's atoms differ by 0.05 e or more.", "A Bader charge is not an oxidation state: in a salt it's usually smaller, and in an alloy it also counts how the atoms share the space.", "Our own script averages the atoms' charges, and gives any maximum of the density on a bond between two like atoms of a non-metal or metalloid to those atoms.", "Electrons between the atoms, as in an electride, count as an atom's unless the density has a maximum there.", "The values leave out spin–orbit coupling."], "values": {"mean_charges_e": {"Mg": 1.57, "Au": -2.23, "Ga": -1.43}, "charges_of_unlike_sites_e": {"Ga1": -1.42, "Ga2": -1.37, "Ga3": -1.51}, "mean_basin_volumes_Å3": {"Mg": 6.3, "Au": 34.5, "Ga": 29.6}}, "structure": {"cell": {"a": 4.642, "b": 13.918, "c": 6.82}, "sites": [["Mg", "4k", 0, 0, 0.2418], ["Mg", "8n", 0, 0.3365, 0.2484], ["Au", "2b", 0.5, 0, 0], ["Ga", "2c", 0.5, 0, 0.5], ["Ga", "4i", 0, 0.1703, 0], ["Ga", "4j", 0, 0.1679, 0.5]], "relaxed_in": "r²SCAN", "starting_structure": "a calculated one from the Alexandria database"}, "ground_state": {"method": "r²SCAN", "program": "our DFT code", "energy_above_hull_meV_per_atom": 49, "magnetic_order": "none"}, "run_times": {"this_property": ["Our DFT code, r²SCAN single point with Bader charges (12 atoms, 432 k-points): 14 s on 16 vCPUs (AMD EPYC)."]}}